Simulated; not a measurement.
{"formula": "Cu2HgSiTe3S", "space_group": "Cm", "property": "point defect", "of": {"defect": "Si vacancy"}, "method": {"name": "HSE06 supercell at one k-point, with the atoms held where r²SCAN+rVV10 left them after a search in PBEsol, and corrected for its size", "program": "VASP 6.6.1, with our DFT code for the band gap and the permittivities, and pydefect 0.10.1 for the correction"}, "notes": ["The remaining notes are on the crystal's structure and ground state.", "r²SCAN+rVV10 puts Cu's and Ag's filled d levels too high, so such a compound's gap is typically 0.6 to 1.1 eV too narrow, and can close."], "caution": "Some of these results are doubtful; see the notes after them.", "structure": {"cell": {"a": 8.411, "b": 8.466, "c": 7.002, "beta": 125.91}, "sites": [["Cu", "4b", 0, 0.2233, 0], ["Hg", "2a", 0.5018, 0, 0.4775], ["Si", "2a", 0.0093, 0, 0.455], ["Te", "2a", 0.6353, 0, 0.1895], ["Te", "4b", 0.1296, 0.2261, 0.7465], ["S", "2a", 0.0992, 0, 0.2227]], "relaxed_in": "r²SCAN+rVV10", "starting_structure": "a calculated one from the Open Quantum Materials Database"}, "values": {"host_band_gap_eV": 0.79}, "ground_state": {"method": "r²SCAN+rVV10", "program": "our DFT code", "energy_above_hull_meV_per_atom": 45, "magnetic_order": "none"}, "notes_on_the_results": {"notes": ["Charges from +2 to −4 were calculated, in a supercell of 48 atoms whose images lie 11.0 Å apart. There, at one mean-value k-point, away from Γ, VASP relaxed 34 defect structures with PBEsol, and then, with r²SCAN+rVV10, the best at each charge that the defect held. A relaxation stops, often at its first step in the second functional, once it is predicted to gain under 4 meV more in the first or 8 meV in the second, and that gain is counted. One that runs out of steps may have up to 50 meV left. The size correction (after Kumagai and Oba) uses a static permittivity of 12.1 to 16.6 by axis, from our DFT code's perturbation theory with r²SCAN. That functional gives this crystal a direct gap of only 0.38 eV, so the permittivity is a rough one, from a coarse k-mesh that avoids the points of high symmetry.", "VASP then ran HSE06 on six of the defect's structures and on the perfect cell, with the atoms held. Those are the states that were stable in r²SCAN or might become so, and the hybrid hasn't tested any other charge. The valence-band top is the perfect cell's highest level, moved by r²SCAN's step from its k-point to the true top, and the gap of 0.8 eV is HSE06's by our DFT code. These values leave out spin–orbit coupling, which narrows the ground state's gap by 0.06 eV.", "The study in r²SCAN has these doubts. The closed shell at a charge of −2 came out unstable beside a stable open one, from whose structure it wasn't started. So a lower form or spin of it may have been missed, and its energy and levels aren't settled. That charge may be the lowest in mid-gap, so the energy there isn't settled. The closed shell at a charge of −4 didn't come out stable, but may be, since in r²SCAN the size correction and the valence-band top's move to HSE06's come to over two thirds of its level's height. The hybrid ran only on its structures, so a level beside a charge of −2 isn't settled here either.", "As the Fermi level rises through the gap, the defect's charge seems to go from +2 to 0, then −3. (+2/0) lies 0.22 eV above the valence-band top and 0.57 eV below the conduction-band bottom. It takes more than one electron at once (negative U), and there the charge +1 lies 0.22 eV higher. (0/−3) isn't settled, and came out 0.62 eV above the valence-band top and 0.17 eV below the conduction-band bottom. It takes more than one electron at once (negative U), and there the charge −1 lies 0.04 eV higher and −2 lies 0.19 eV higher.", "Counting from the valence-band top, the study from r²SCAN+rVV10's energies, in the same gap, has (+2/0) at 0.04 eV; (0/−3) at 0.56 eV. Not all of that study's levels are settled.", "At a charge of −3, with one unpaired electron and 46% of the atoms' spin on two Te, its nearest S (at first 2.16 Å away) moves by under 0.05 Å on average, and its 3 nearest Te (at first 2.54 Å away) move about 0.2 Å inwards. At a charge of 0, one Te atom nearby moves 2.5 Å, into the empty site, and then has 1 S at 2.50 Å and 2 Te at 2.91 Å. At a charge of +2, one Te atom nearby moves 2.3 Å, into the empty site, and then has 1 S at 2.47 Å and 2 Te at 2.84 Å.", "At a charge of −2 or above, the vacancy's holes can bond the anions around it in many ways. So further starting structures brought those anions together, or moved one towards the empty site. The most promising new structures, if any, were also relaxed in r²SCAN+rVV10, and count where it finds them clearly lower. A still lower one isn't ruled out. That near the valence-band top, and at so high a charge, (+2/0) may not lie in the gap at all, given the error of the correction for the cell's size. That near the conduction-band bottom, and at so high a charge, (0/−3) may not lie in the gap at all, given the error of the correction for the cell's size.", "At a charge of 0 and +2 it has in effect become Te on Si's site beside a vacancy of Te. No barrier to that change was calculated, so a plain vacancy may persist, with other levels. Only the nearest neighbours are listed, so longer bonds may be left out."], "on_the_method": {"known_error": "This sort of defect wasn't checked systematically, but donors' levels deeper than 0.1 eV were 0.3 eV from measured ones on average, and anion vacancies' 0.5 eV."}}, "run_times": {"this_property": ["Our DFT code, r²SCAN single point, 2 runs (8 atoms): 10 s (48 k-points) and 29 s (200 k-points) on 4 vCPUs (AMD EPYC).", "Our DFT code, r²SCAN single point with band energies (8 atoms, 120 k-points, bands at 172 k-points): 16 s on 16 vCPUs (AMD EPYC).", "Our DFT code, r²SCAN single point with band energies (8 atoms, 120 k-points, bands at 10 k-points): 18 s on 4 vCPUs (AMD EPYC).", "Our DFT code, HSE06 single point with band energies, 2 runs (8 atoms, 75 k-points): 2.0 min (bands at 2 k-points) and 2.6 min (bands at 5 k-points) on 16 vCPUs (AMD EPYC).", "Our DFT code, HSE06 single point (8 atoms, 75 k-points): 38 s on 16 vCPUs (AMD EPYC).", "Our DFT code, r²SCAN single point with band energies (8 atoms, 100 k-points, bands at 4 k-points): 21 s on 4 vCPUs (Intel Xeon Platinum 8488C).", "Our DFT code, r²SCAN DFPT permittivity and Born charges with their ground state (8 atoms, 45 k-points): 9.5 min on 4 vCPUs (Intel Xeon 6975P-C).", "Our DFT code, r²SCAN DFPT Γ-point phonons with their ground state (8 atoms, 45 k-points): 36 min on 4 vCPUs (AMD EPYC 9R45).", "pydefect, finite-size charge corrections, 35 runs: 1 to 3 s each on 4 vCPUs, summing to 79 s.", "Its runs, timed or not, include those on the perfect crystal, and the semilocal search for the defect's structures."]}}